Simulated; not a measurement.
{"formula": "Sc3PtAg2", "space_group": "P4/mmm", "property": "orbital make-up of the electronic states", "method": {"name": "r²SCAN, with Löwdin's projections of the states", "program": "our DFT code", "known_error": "In our tests on 61 crystals, our DFT code and VASP agreed within 0.05 eV on a centre and 1 point on a share nine times in ten, but another choice of orbitals often changes a share by 10 to 60% of itself, and typically moves a centre by 0.1 eV, or by 0.3 for an early metal's d and 0.7 for a metal's p."}, "notes": ["Our DFT code projects the states on free atoms' orbitals, made orthogonal by Löwdin's method, and our own script averages over energy, so counts and shares are approximate.", "A shell's centre is the mean energy of the middle 80% of its filled states, over all its element's atoms, and its marks are the means around their 10% and 90% points. Its count includes its share of the bonds, so a formally empty shell has one too.", "Energies are from the Fermi level, and states are counted down to −12 eV, or −17 for Sc 3d. A shell may have gaps between its marks, so its centre is a mean and needn't be a level. Weight in a distant band can pull a mark far out, and the centre too.", "Densities of states are of both spins, and are converged to about 5%, except beside narrow peaks and in dips. Those at the Fermi level are averaged over about 0.1 eV, so beside a steep edge they take in its tail.", "The rest of the states lies in shells that aren't named, such as most elements' outer s, or in no orbital, as between the atoms. Most metals' empty p shells aren't projected on, so their neighbours' counts and shares take in part of that weight.", "The d shell of Sc is wide enough to take in part of the neighbours' states, so its weight in the filled states and at the Fermi level can be too high.", "These states are calculated without spin–orbit coupling, which would split Pt 5d."], "structure": {"cell": {"a": 3.355, "c": 10.201}, "sites": [["Sc", "1a", 0, 0, 0], ["Sc", "2g", 0, 0, 0.3457], ["Pt", "1d", 0.5, 0.5, 0.5], ["Ag", "2h", 0.5, 0.5, 0.1709]], "relaxed_in": "r²SCAN", "starting_structure": "a calculated one from the Alexandria database"}, "values": {"filled_shells": {"Sc 3d": {"electrons_per_atom": 1.8, "centre_eV": -2.21, "lower_mark_eV": -5.4, "upper_mark_eV": -0.2}, "Pt 5d": {"electrons_per_atom": 9.0, "centre_eV": -3.87, "lower_mark_eV": -4.9, "upper_mark_eV": -2.5}, "Ag 4d": {"electrons_per_atom": 9.7, "centre_eV": -5.35, "lower_mark_eV": -5.8, "upper_mark_eV": -4.6}}, "states_at_the_fermi_level_per_eV_per_atom": 0.65, "mean_states_per_eV_per_atom_in_ranges_from_the_fermi_level": {"−1.5 to 0 eV": 0.53, "−0.3 to 0 eV": 0.65, "0 to 0.3 eV": 0.72, "0 to 1.5 eV": 1.13}, "shares_at_the_fermi_level_percent": {"Sc 3d": 61, "Pt 5d": 5, "Ag 4d": 4, "the rest": 30}, "states_at_the_fermi_level_per_eV_per_atom_of_its_element": {"Sc 3d": 0.79, "Pt 5d": 0.21, "Ag 4d": 0.072}}, "ground_state": {"method": "r²SCAN", "program": "our DFT code", "energy_above_hull_meV_per_atom": 44, "magnetic_order": "none"}, "notes_on_the_results": {"notes": ["Within 1.5 eV of the Fermi level the density of states, per eV and atom and averaged over about 0.1 eV, is highest (1.48) at +1.30 eV. Within 1.5 eV of the Fermi level it is lowest (0.30) at −1.35 eV."]}, "run_times": {"this_property": ["Our DFT code, r²SCAN single point with density of states (6 atoms, 484 k-points, 2,800-point k-mesh for the density of states): 59 s on 4 vCPUs (Intel Xeon)."]}}